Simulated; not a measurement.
{"formula": "CsRb3Hg4Br12", "space_group": "R32", "property": "Bader charges", "method": {"name": "r²SCAN+rVV10, with Bader's analysis of the density", "program": "our DFT code", "known_error": "In our tests on over 100 crystals, our DFT code's and VASP's mean charges of an element differed by 0.01 e in the median, and by about 0.3 e at most, in perchlorates, where our DFT code's match a calculation with all the electrons."}, "notes": ["A Bader charge is not an oxidation state: in a salt it's usually smaller, and in an alloy it also counts how the atoms share the space.", "Our own script averages the atoms' charges, and gives any maximum of the density on a bond between two like atoms of a non-metal or metalloid to those atoms.", "The values leave out spin–orbit coupling.", "The remaining notes are on the crystal's structure and ground state.", "The gap of a halide in r²SCAN+rVV10 is typically 25 to 35% too narrow, by our tests."], "structure": {"cell": {"a": 16.698, "c": 11.524}, "sites": [["Cs", "3a", 0, 0, 0], ["Rb", "9d", 0.5241, 0, 0], ["Hg", "3b", 0, 0, 0.5], ["Hg", "9e", 0.4724, 0, 0.5], ["Br", "9e", 0.625, 0, 0.5], ["Br", "9e", 0.8477, 0, 0.5], ["Br", "18f", 0.0069, 0.1825, 0.1798]], "relaxed_in": "r²SCAN+rVV10", "starting_structure": "a calculated one from the Alexandria database"}, "values": {"mean_charges_e": {"Cs": 0.88, "Rb": 0.86, "Hg": 0.69, "Br": -0.52}, "mean_basin_volumes_Å3": {"Cs": 40.6, "Rb": 28.7, "Hg": 30.1, "Br": 44.2}}, "ground_state": {"method": "r²SCAN+rVV10", "program": "our DFT code", "energy_above_hull_meV_per_atom": 142, "magnetic_order": "none"}, "notes_on_the_results": {"notes": ["The basins leave out 16% of the cell, where the density is under 0.001 electrons per bohr³."]}, "run_times": {"this_property": ["Our DFT code, r²SCAN+rVV10 single point with Bader charges (20 atoms, 54 k-points): 38 s on 16 vCPUs (Intel Xeon)."]}}